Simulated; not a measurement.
{"formula": "BaCl2·H2O", "space_group": "Pnma", "property": "spin–orbit splittings at the band edges", "method": {"name": "r²SCAN with spin–orbit coupling", "program": "dft", "known_error": "In our tests on 11 semiconductors with no atom heavier than tellurium, r²SCAN's split-off energies were typically 5% under the measured ones (in Carrier and Wei, arXiv:cond-mat/0403409), while its gaps are usually too narrow, and its spin splittings have had only one test against measurement (Sakano et al., arXiv:1205.3005)."}, "notes": ["The bands, and so the gap, were made self-consistent with spin–orbit coupling, with no atom moved.", "The crystal has an inversion, which with time reversal keeps every level twofold, so no band's spins are split.", "The remaining notes are on the crystal's structure and ground state.", "The gap in r²SCAN is typically 20 to 30% too narrow, by our tests."], "caution": "Some of these results are doubtful; see the notes after them.", "structure": {"cell": {"a": 11, "b": 4.515, "c": 9.124}, "sites": [["Ba", "4c", 0.1916, 0.25, 0.1013], ["O", "4c", 0.1535, 0.25, 0.5912], ["H", "4c", 0.0824, 0.25, 0.6551], ["H", "4c", 0.1185, 0.25, 0.494], ["Cl", "4c", 0.3783, 0.25, 0.8297], ["Cl", "4c", 0.3967, 0.25, 0.377]], "relaxed_in": "r²SCAN", "starting_structure": "a calculated one from the Materials Project"}, "values": {"r²SCAN_gap_without_the_coupling_eV": 5.92, "r²SCAN_gap_with_the_coupling_eV": 5.89, "valence_top_at": "Γ", "conduction_bottom_at": "Γ", "valence_spin_splitting_meV": 0, "valence_spin_splitting_coefficient_α_eV_Å": 0, "conduction_spin_splitting_meV": 0, "conduction_spin_splitting_coefficient_α_eV_Å": 0}, "ground_state": {"method": "r²SCAN", "program": "dft", "energy_above_hull_meV_per_atom": 1, "magnetic_order": "none"}, "notes_on_the_results": {"notes": ["Without the coupling, the valence edge at Γ has three levels within 261 meV. With it, the second pair of levels there lies 118 meV lower than the first, and the third 310 meV lower. The closest fit to one threefold level has a split-off energy of 145 meV. That doesn't count as a value, since without the coupling another level lies only 84 meV beyond them, and may be among those pairs.", "Without the coupling, the conduction edge isn't a threefold level that lies clear of the other bands, so it gets no split-off energy."]}, "run_times": {"this_property": ["r²SCAN+SOC single point with band energies (24 atoms, 24 k-points, with a search for the band edges over many further k-points): 25 s on 16 vCPUs (AMD EPYC)."]}}